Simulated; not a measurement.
{"material": "amorphous Si₁₇Te₇₀Se₁₃", "nominal_atomic_percent": {"Se": 13.0, "Si": 17.0, "Te": 70.0}, "how_its_cells_were_made": "A learned potential (a NEP) cooled 6 melts of about 100 atoms (starting temperature 1200 K) at 0.7 K/ps, under 0.3 GPa, and another, PET-MAD, annealed them. VASP, in r²SCAN+rVV10 without spin, then relaxed each glass's atoms and volume at 0 K. The melts were cooled under a load, which was chosen to bring six trial glasses near their measured densities. So fast a quench leaves more disorder than a real glass has, and the composition may really crystallise or unmix.", "cell": "Number 5 of 6. One cell's values scatter about the glass's.", "atoms_in_the_cell": {"Se": 13, "Si": 17, "Te": 70}, "structure": {"method": "A learned potential's quench, last relaxed in r²SCAN+rVV10 by our DFT code.", "cubic_cell_side_angstrom": 15.269, "positions_angstrom": {"Se": [[0.8, 2.77, 12.16], [4.93, 13.91, 9.4], [8.07, 13.78, 7.5], [14.88, 5.67, 4.68], [11.59, 12.46, 6.66], [1.41, 15.02, 9.39], [12.67, 2.63, 13.43], [5.85, 4.95, 1.05], [3.29, 14.27, 12.52], [0.01, 3.93, 0.57], [9.1, 6.59, 1.5], [3.2, 14.82, 5.94], [12.06, 0.99, 10.1]], "Si": [[2.89, 13.56, 10.39], [1.04, 1.88, 0.82], [11.7, 5.42, 6.63], [11.09, 14.1, 5.09], [14.66, 3.8, 13.65], [5.27, 7.01, 0.19], [5.02, 15.18, 11.32], [2.97, 3.02, 12.88], [12.03, 14.28, 11.34], [12.81, 0.8, 14.84], [4.87, 7.54, 3.95], [0.05, 5.05, 6.85], [10.64, 0.47, 8.39], [1.54, 14.0, 7.35], [10.27, 13.47, 8.2], [7.78, 5.5, 15.24], [1.5, 14.98, 4.41]], "Te": [[2.99, 6.98, 14.43], [5.02, 8.36, 10.18], [4.09, 9.39, 5.56], [6.81, 6.37, 5.13], [9.06, 8.9, 8.65], [2.34, 11.1, 14.15], [10.4, 12.5, 10.49], [11.17, 14.5, 13.76], [0.89, 7.27, 7.7], [11.8, 1.22, 1.9], [8.54, 11.56, 13.56], [1.56, 9.03, 4.22], [4.25, 2.29, 10.78], [0.31, 11.42, 4.61], [10.95, 8.68, 11.23], [4.12, 5.23, 12.61], [9.64, 9.66, 15.18], [1.61, 11.46, 7.62], [9.49, 4.42, 7.03], [14.25, 11.35, 15.18], [5.04, 3.84, 4.53], [7.08, 7.34, 13.69], [3.01, 6.08, 3.35], [13.73, 5.95, 12.67], [9.27, 4.41, 2.88], [8.64, 13.74, 4.4], [2.09, 11.21, 10.41], [14.83, 14.73, 6.01], [8.91, 3.47, 14.19], [1.38, 13.16, 2.55], [11.31, 1.19, 6.07], [10.75, 7.94, 4.03], [10.96, 11.51, 1.65], [4.93, 10.64, 13.36], [8.12, 0.83, 8.73], [3.56, 11.12, 1.85], [6.81, 1.22, 2.43], [13.33, 11.07, 12.59], [12.72, 13.87, 3.18], [5.91, 14.72, 14.86], [13.04, 8.88, 2.84], [13.04, 7.37, 0.47], [4.81, 14.56, 2.61], [13.14, 8.06, 9.59], [1.25, 2.02, 3.35], [4.01, 4.19, 7.11], [5.71, 8.88, 1.91], [7.62, 9.11, 6.05], [1.53, 3.02, 7.15], [13.33, 4.17, 8.1], [7.27, 15.02, 12.41], [7.11, 10.27, 9.94], [4.99, 11.91, 4.16], [10.3, 6.34, 12.58], [6.43, 11.98, 0.1], [14.34, 13.23, 11.23], [3.41, 2.11, 15.2], [15.17, 15.19, 14.93], [2.09, 6.22, 9.99], [9.3, 10.36, 4.07], [11.03, 3.8, 0.73], [6.16, 6.2, 8.98], [10.06, 5.03, 9.99], [12.47, 4.87, 4.24], [7.48, 4.31, 10.56], [11.97, 7.97, 7.02], [9.04, 13.56, 1.62], [0.16, 8.86, 0.1], [0.71, 7.47, 11.99], [7.15, 1.94, 5.05]]}}, "density": {"method": "The volume that VASP's r²SCAN+rVV10 gave after the learned potential's quench.", "known_error": "It was about 4% under the measured density in 32 chalcogenide glasses and films.", "g_per_cm3": 4.87}, "thermal_conductivity": {"method": "Calculated by the harmonic theory of Allen and Feldman, in r²SCAN+rVV10 without spin, by our plane-wave PAW DFT code. That relaxed the cell's atoms again at its volume, to 0.003 eV/Å, and found its force constants by perturbation theory, at 300 eV and Γ. They were interpolated to 4×4×4 wavevectors, with the long-ranged forces of the Born charges. A mode's diffusivity sums its couplings to the others by the heat flux, and we gave that sum's delta function a Gaussian's standard deviation of 0.3 meV, which is four spacings of the lower half of the modes. The modes have Bose–Einstein statistics, and the structure is frozen at every temperature. Anharmonicity, the long free paths of sound waves, any electrons' heat and a film's interfaces are left out.", "known_error": "It usually reads low, and it failed its check on changes. For about 35 chalcogenide glasses and films at room temperature, it gave a median of about 0.75 of the measured value, and 0.6 to 1.15 for eight in ten. Most bulk selenides read about 0.7, as did Ge₂Sb₂Te₅, the best-measured film, while one laboratory's films and two Te-rich glasses mostly read high. It followed the changes among bulk Ge–Ga–Se glasses, but among like tellurides it did worse than assuming none. Other temperatures are unchecked, and many such glasses soften or crystallise below 600 K.", "at_300_k_w_per_m_k": 0.109, "along_x_y_and_z_at_300_k_w_per_m_k": [0.109, 0.0922, 0.125], "by_temperature_w_per_m_k": {"100 K": 0.102, "150 K": 0.106, "200 K": 0.107, "250 K": 0.108, "300 K": 0.109, "400 K": 0.109, "500 K": 0.109, "600 K": 0.11}}, "dielectric_response": {"method": "Perturbation theory in r²SCAN+rVV10 by our DFT code, on one shifted k-point, with the ions' part from the harmonic modes at Γ. One soft mode can dominate that part in a cell.", "known_error": "These weren't checked against measurements, and defect levels in a quenched cell's gap can inflate them. In 99 chalcogenide cells the electronic constant was a median 6% above that of a method in VASP, and the static one 9%. In this cell, the program warned that the k-points may be too few for this response.", "electronic_dielectric_constant": 11.8, "static_dielectric_constant": 21.2, "mean_born_charges_e": {"Se": -1.4, "Si": 2.14, "Te": -0.26}}, "run_times": ["r²SCAN+rVV10 relaxation, perturbation theory with a field and Allen–Feldman sums in our DFT code (100 atoms): 2,855 s on 16 vCPUs (AMD EPYC)."]}